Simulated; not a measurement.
{"formula": "Mn2CrSe3S", "space_group": "Cm", "property": "band gap", "method": {"name": "HSE06, without phonons or spin–orbit coupling", "program": "dft", "known_error": "In our tests HSE06 left no gap in two magnets that are measured to have one of about 1 eV or more."}, "notes": ["The calculation keeps the crystal's symmetry, so it could miss a gap that needs orbitals or charges to order, or atoms to pair.", "The remaining notes are on the crystal's structure and ground state.", "Without a U, r²SCAN can turn an insulating sulfide or selenide with moments into a metal, as r²SCAN did GaV₄S₈ in our tests, though most such metals had no gap in HSE06 either.", "r²SCAN can give a metal moments that are too large, or that the real one lacks, and can choose the wrong order."], "caution": "The crystal's structure or ground state is in some doubt; see the notes after the results.", "values": {"band_gap_eV": 0.0}, "structure": {"cell": {"a": 13.532, "b": 3.656, "c": 6.338, "beta": 117.81}, "sites": [["Mn", "2a", 0, 0, 0], ["Mn", "2a", 0.2638, 0, 0.2138], ["Cr", "2a", 0.5205, 0, 0.4701], ["Se", "2a", 0.1412, 0, 0.445], ["Se", "2a", 0.6255, 0, 0.9292], ["Se", "2a", 0.8985, 0, 0.5287], ["S", "2a", 0.3958, 0, 0.0519]], "relaxed_in": "r²SCAN", "starting_structure": "a calculated one, made by putting other elements into a structure from the Materials Project or the Crystallography Open Database and relaxing it with the learned potential PET-OMat"}, "ground_state": {"method": "r²SCAN", "program": "dft", "energy_above_hull_meV_per_atom": 41, "band_gap_eV": 0.0, "magnetic_order": "antiferromagnetic"}, "notes_on_the_results": {"notes": ["The valence and conduction bands overlap, by at least 0.59 eV.", "The remaining notes are on the crystal's structure and ground state.", "In its magnetic order, a distortion strains the crystal by up to 1.4% and shifts atoms by up to 0.05 Å, which is averaged out in the structure that is given."]}, "run_times": {"this_property": ["HSE06 single point with band energies, 2 runs (14 atoms, 4×4×4 k-mesh, bands at 6 k-points, spin-polarised): 9.0 to 11 min each on 32 vCPUs (AMD EPYC).", "PBEsol+U single point, 6 runs (14 atoms, 8 k-points, spin-polarised): 9 to 11 s each on 4 vCPUs (AMD EPYC), summing to 62 s.", "PBEsol+U search for the lowest filling of the orbitals (14 atoms, 8 k-points, spin-polarised, light settings): 47 s on 4 vCPUs (AMD EPYC).", "Together these used 11 vCPU-hours."]}}